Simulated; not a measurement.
{"series": "Permittivity and gap: rutile TiO₂ with n times 1 Pb for Ti and 2 Ta for Ti, in the lowest arrangement found, stress-free", "what_changes": "the share", "about": "These values are gathered from the members' own records, and the series may have further members that aren't given here. A pair of members is compared in the methods that have both. The methods disagree on it if two put it in opposite orders, each by more than any stated margin, and it's otherwise too close to tell if one is within that margin. Signs are counted likewise. A percentage is null where the mean size is within the margin. Agreement between methods doesn't show that they're right.", "quantities": [{"quantity": "1000 over the mean static permittivity", "methods_and_checks": [{"for": ["n = 0"], "about": "DFT in VASP at 0 K, in small ordered cells, from structures that the learned potential PET-MAD proposed. Each functional has its own relaxations. A ferroelectric cell's permittivity is that of one frozen domain. So a dopant or strain that makes it more polar can lower it here, and yet raise it at room temperature, by bringing the Curie point nearer. No such permittivity has a check against measurements. Of the checks against measurements that bear on such cells, r²SCAN+rVV10 passed 1 and missed 2, as the members' records say. Undoped rutile TiO₂ is much too soft here. Its permittivity in r²SCAN+rVV10 is about 270 along a and 440 along c, against a measured 90 and 167 at room temperature, and 115 and 251 at 4 K (Samara and Peercy). So it probably turns polar too readily with strain or dopants. In PBEsol even the stress-free crystal distorts, by its vibration at (½, ½, ¼), which the real one doesn't."}, {"for": ["n = 1 in 16 formula units, Ti₁₃PbTa₂O₃₂", "n = 1 in 8 formula units, Ti₅PbTa₂O₁₆"], "about": "DFT in VASP at 0 K, in small ordered cells, from structures that the learned potential PET-MAD proposed. Each functional has its own relaxations. A ferroelectric cell's permittivity is that of one frozen domain. So a dopant or strain that makes it more polar can lower it here, and yet raise it at room temperature, by bringing the Curie point nearer. No such permittivity has a check against measurements. Of the checks against measurements that bear on such cells, r²SCAN+rVV10 passed 1 and missed 3, as the members' records say. It missed the check of changes with doping and alloying. A doped cell is one arrangement in one shape of cell, either of which can decide the sign of a change. Undoped rutile TiO₂ is much too soft here. Its permittivity in r²SCAN+rVV10 is about 270 along a and 440 along c, against a measured 90 and 167 at room temperature, and 115 and 251 at 4 K (Samara and Peercy). So it probably turns polar too readily with strain or dopants. In PBEsol even the stress-free crystal distorts, by its vibration at (½, ½, ¼), which the real one doesn't."}], "members": [{"member": "n = 0", "note": "Its own record lists a doubt.", "r²SCAN+rVV10": 3.1, "PBEsol": 2.1, "LDA": 4.1}, {"member": "n = 1 in 16 formula units, Ti₁₃PbTa₂O₃₂", "note": "As the cell repeats, its added Ta and Pb atoms form endless rows of sites under 4.7 Å apart. By formal charges, its ions' shifts give a polarisation in µC/cm² of 6.5 in r²SCAN+rVV10, 7 in PBEsol and 4.6 in the LDA. Its own record lists a doubt.", "r²SCAN+rVV10": 4.9, "PBEsol": 4.3, "LDA": 2.9}, {"member": "n = 1 in 8 formula units, Ti₅PbTa₂O₁₆", "note": "As the cell repeats, its added Pb and Ta atoms form an endless network of sites under 4.7 Å apart. By formal charges, its ions' shifts give a polarisation in µC/cm² of 16 in r²SCAN+rVV10, 18.8 in PBEsol and 15.7 in the LDA. The rutile cell ends in another form in PBEsol than in r²SCAN+rVV10 and the LDA, so their values are for different structures, in which some distances differ by about 1.8 Å or more, even at one volume. Its own record lists a doubt.", "r²SCAN+rVV10": 13.6, "PBEsol": 30.3, "LDA": 13.8}], "agreement": {"margin": 0.4, "all methods": {"on_each_member's_sign": {"agree": 3, "disagree": 0}, "on_each_pair's_order": {"agree": 2, "disagree": 1}}, "PBEsol against r²SCAN+rVV10": {"on_each_member's_sign": {"agree": 3, "disagree": 0}, "on_each_pair's_order": {"agree": 3, "disagree": 0}, "mean_difference": 5.03, "mean_absolute_difference_as_percent_of_the_mean_size": 84.7, "mean_absolute_difference_in_changes_between_members_as_percent_of_their_mean_size": 168.6}, "LDA against r²SCAN+rVV10": {"on_each_member's_sign": {"agree": 3, "disagree": 0}, "on_each_pair's_order": {"agree": 2, "disagree": 1}, "mean_difference": -0.267, "mean_absolute_difference_as_percent_of_the_mean_size": 14.8, "mean_absolute_difference_in_changes_between_members_as_percent_of_their_mean_size": 28.6}}}, {"quantity": "the permittivity between fields of ±1 MV/cm along the most polarisable axis", "methods_and_checks": [{"for": ["n = 0"], "about": "DFT in VASP at 0 K, in small ordered cells, from structures that the learned potential PET-MAD proposed. Each functional has its own relaxations. Of the checks against measurements that bear on such cells, r²SCAN+rVV10 passed none and missed 1, as the members' records say."}, {"for": ["n = 1 in 16 formula units, Ti₁₃PbTa₂O₃₂", "n = 1 in 8 formula units, Ti₅PbTa₂O₁₆"], "about": "DFT in VASP at 0 K, in small ordered cells, from structures that the learned potential PET-MAD proposed. Each functional has its own relaxations. Of the checks against measurements that bear on such cells, r²SCAN+rVV10 passed none and missed 1, as the members' records say. A doped cell is one arrangement in one shape of cell, either of which can decide the sign of a change."}], "members": [{"member": "n = 0", "note": "Its own record lists a doubt.", "r²SCAN+rVV10": 304.0, "PBEsol": 415.0, "LDA": 272.0}, {"member": "n = 1 in 16 formula units, Ti₁₃PbTa₂O₃₂", "note": "As the cell repeats, its added Ta and Pb atoms form endless rows of sites under 4.7 Å apart. The field switches it in PBEsol. Its own record lists a doubt.", "r²SCAN+rVV10": 276.0, "PBEsol": 333.0, "LDA": 256.0}, {"member": "n = 1 in 8 formula units, Ti₅PbTa₂O₁₆", "note": "As the cell repeats, its added Pb and Ta atoms form an endless network of sites under 4.7 Å apart. The rutile cell ends in another form in PBEsol than in r²SCAN+rVV10 and the LDA, so their values are for different structures, in which some distances differ by about 1.8 Å or more, even at one volume. Its own record lists a doubt.", "r²SCAN+rVV10": 98.4, "PBEsol": 39.7, "LDA": 83.9}], "agreement": {"margin": 8.2, "all methods": {"on_each_member's_sign": {"agree": 3, "disagree": 0}, "on_each_pair's_order": {"agree": 3, "disagree": 0}}, "PBEsol against r²SCAN+rVV10": {"on_each_member's_sign": {"agree": 3, "disagree": 0}, "on_each_pair's_order": {"agree": 3, "disagree": 0}, "mean_difference": 36.4, "mean_absolute_difference_as_percent_of_the_mean_size": 33.4, "mean_absolute_difference_in_changes_between_members_as_percent_of_their_mean_size": 82.5}, "LDA against r²SCAN+rVV10": {"on_each_member's_sign": {"agree": 3, "disagree": 0}, "on_each_pair's_order": {"agree": 3, "disagree": 0}, "mean_difference": -22.2, "mean_absolute_difference_as_percent_of_the_mean_size": 9.8, "mean_absolute_difference_in_changes_between_members_as_percent_of_their_mean_size": 8.5}}}, {"quantity": "the gap, in eV", "methods_and_checks": [{"for": ["n = 0"], "about": "DFT in VASP at 0 K, in small ordered cells, from structures that the learned potential PET-MAD proposed. Each functional has its own relaxations, but for the hybrids and any G₀W₀, which are on the r²SCAN+rVV10 structures. Of the checks against measurements that bear on such cells, HSE06 passed 1 and missed none, as the members' records say."}, {"for": ["n = 1 in 16 formula units, Ti₁₃PbTa₂O₃₂", "n = 1 in 8 formula units, Ti₅PbTa₂O₁₆"], "about": "DFT in VASP at 0 K, in small ordered cells, from structures that the learned potential PET-MAD proposed. Each functional has its own relaxations, but for the hybrids and any G₀W₀, which are on the r²SCAN+rVV10 structures. Of the checks against measurements that bear on such cells, HSE06 passed 1 and missed none, as the members' records say. A doped cell is one arrangement in one shape of cell, either of which can decide the sign of a change."}], "members": [{"member": "n = 0", "note": "Its own record lists a doubt.", "r²SCAN+rVV10": 2.21, "PBEsol": 1.87, "LDA": 1.84, "HSE06": 3.4, "dielectric-dependent hybrid": 3.0, "G₀W₀": 3.56}, {"member": "n = 1 in 16 formula units, Ti₁₃PbTa₂O₃₂", "note": "As the cell repeats, its added Ta and Pb atoms form endless rows of sites under 4.7 Å apart. Its own record lists a doubt.", "r²SCAN+rVV10": 0.95, "PBEsol": 0.89, "LDA": 0.57, "HSE06": 1.69, "dielectric-dependent hybrid": 1.64}, {"member": "n = 1 in 8 formula units, Ti₅PbTa₂O₁₆", "note": "As the cell repeats, its added Pb and Ta atoms form an endless network of sites under 4.7 Å apart. The rutile cell ends in another form in PBEsol than in r²SCAN+rVV10 and the LDA, so their values are for different structures, in which some distances differ by about 1.8 Å or more, even at one volume. Its own record lists a doubt.", "r²SCAN+rVV10": 1.31, "PBEsol": 2.06, "LDA": 0.82, "HSE06": 2.11, "dielectric-dependent hybrid": 2.13}], "agreement": {"margin": 0.02, "all methods": {"on_each_member's_sign": {"agree": 3, "disagree": 0}, "on_each_pair's_order": {"agree": 2, "disagree": 1}}, "PBEsol against r²SCAN+rVV10": {"on_each_member's_sign": {"agree": 3, "disagree": 0}, "on_each_pair's_order": {"agree": 2, "disagree": 1}, "mean_difference": 0.117, "mean_absolute_difference_as_percent_of_the_mean_size": 25.7, "mean_absolute_difference_in_changes_between_members_as_percent_of_their_mean_size": 86.5}, "LDA against r²SCAN+rVV10": {"on_each_member's_sign": {"agree": 3, "disagree": 0}, "on_each_pair's_order": {"agree": 3, "disagree": 0}, "mean_difference": -0.413, "mean_absolute_difference_as_percent_of_the_mean_size": 27.7, "mean_absolute_difference_in_changes_between_members_as_percent_of_their_mean_size": 9.5}, "HSE06 against r²SCAN+rVV10": {"on_each_member's_sign": {"agree": 3, "disagree": 0}, "on_each_pair's_order": {"agree": 3, "disagree": 0}, "mean_difference": 0.91, "mean_absolute_difference_as_percent_of_the_mean_size": 61.1, "mean_absolute_difference_in_changes_between_members_as_percent_of_their_mean_size": 35.7}, "dielectric-dependent hybrid against r²SCAN+rVV10": {"on_each_member's_sign": {"agree": 3, "disagree": 0}, "on_each_pair's_order": {"agree": 3, "disagree": 0}, "mean_difference": 0.767, "mean_absolute_difference_as_percent_of_the_mean_size": 51.5, "mean_absolute_difference_in_changes_between_members_as_percent_of_their_mean_size": 10.3}}}]}